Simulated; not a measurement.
{"formula": "Pd6PtZn", "space_group": "P4/mmm", "property": "Bader charges", "method": {"name": "r²SCAN, with Bader's analysis of the density", "program": "our DFT code", "known_error": "In our tests on over 100 crystals, our DFT code's and VASP's mean charges of an element differed by 0.01 e in the median, and by about 0.3 e at most, in perchlorates, where our DFT code's match a calculation with all the electrons."}, "notes": ["A Bader charge is not an oxidation state: in a salt it's usually smaller, and in an alloy it also counts how the atoms share the space.", "Our own script averages the atoms' charges, and gives any maximum of the density on a bond between two like atoms of a non-metal or metalloid to those atoms.", "Electrons between the atoms, as in an electride, count as an atom's unless the density has a maximum there.", "The values leave out spin–orbit coupling."], "caution": "The crystal's structure or ground state is in some doubt; see the notes after the results.", "structure": {"cell": {"a": 5.496, "c": 3.913}, "sites": [["Pd", "2e", 0, 0.5, 0.5], ["Pd", "4j", 0.2525, 0.2525, 0], ["Pt", "1b", 0, 0, 0.5], ["Zn", "1d", 0.5, 0.5, 0.5]], "relaxed_in": "r²SCAN", "starting_structure": "a calculated one from the Alexandria database"}, "values": {"mean_charges_e": {"Pd": -0.06, "Pt": -0.23, "Zn": 0.58}, "mean_basin_volumes_Å3": {"Pd": 15.0, "Pt": 16.8, "Zn": 11.2}}, "ground_state": {"method": "r²SCAN", "program": "our DFT code", "energy_above_hull_meV_per_atom": 22, "magnetic_order": "ferromagnetic", "kind_of_order_is_decided_in_this_method": false}, "notes_on_the_results": {"notes": ["The remaining notes are on the crystal's structure and ground state.", "The crystal lies 22 meV per atom above another structure of this formula, one built by analogy with a form of Pd₆PtCu, in space group Fm-3m.", "The magnetic order is undecided, since the lowest states are too close to rank with confidence. DFT often gives a metal weak moments that the real one lacks, so this one's may not be real.", "The moments vanish in a run with spin–orbit coupling, so the magnetic order that is given may exist only without it."]}, "run_times": {"this_property": ["Our DFT code, r²SCAN single point with Bader charges (8 atoms, 784 k-points, spin-polarised): 2.1 min on 4 vCPUs (AMD EPYC)."]}}